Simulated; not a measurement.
{"formula": "Ca2Sn2S5", "space_group": "Cmc2_1", "property": "electric field gradients and quadrupole couplings", "method": {"name": "r²SCAN+rVV10", "program": "dft", "known_error": "In our tests on 74 crystals, 83 quadrupole couplings of various elements lay typically 10% from the measured ones, and within 25% four times in five, though small ones can be far off."}, "notes": ["The gradients are for atoms at rest. Vzz is the tensor's principal value of largest size. A coupling is the size of eQVzz/h, for the isotope's tabulated quadrupole moment Q (Stone, IAEA, INDC(NDS)-0833, 2021). A site's number counts its element's sites in the structure's order.", "Spin–orbit coupling is left out, which can move the gradients at and beside Sn. In our tests it moved some heavy elements' by next to nothing, and Bi's in Bi₂Se₃ by over half.", "The remaining notes are on the crystal's structure and ground state.", "The gap in r²SCAN+rVV10 is typically 20 to 30% too narrow, by our tests."], "caution": "Some of these results are doubtful; see the notes after them.", "structure": {"cell": {"a": 3.849, "b": 19.276, "c": 12.199}, "sites": [["Ca", "4a", 0, 0.1315, 0], ["Ca", "4a", 0, 0.1472, 0.3305], ["Sn", "4a", 0, 0.2021, 0.6144], ["Sn", "4a", 0, 0.4741, 0.2545], ["S", "4a", 0, 0.0064, 0.6316], ["S", "4a", 0, 0.2749, 0.9646], ["S", "4a", 0, 0.3326, 0.6599], ["S", "4a", 0, 0.3604, 0.3294], ["S", "4a", 0, 0.4493, 0.9035]], "relaxed_in": "r²SCAN+rVV10", "starting_structure": "a calculated one from the Open Quantum Materials Database"}, "values": {"sites": {"Ca1": {"Vzz_1e21_V_per_m2": 2.2, "asymmetry": 0.62, "isotope": "43Ca", "quadrupole_coupling_size_MHz": 2.17, "highest_NQR_line_MHz": 0.446}, "Ca2": {"Vzz_1e21_V_per_m2": -2.51, "asymmetry": 0.9, "isotope": "43Ca", "quadrupole_coupling_size_MHz": 2.48, "highest_NQR_line_MHz": 0.485}, "Sn1": {"Vzz_1e21_V_per_m2": -13.4, "asymmetry": 0.22}, "Sn2": {"Vzz_1e21_V_per_m2": -9.57, "asymmetry": 0.86}, "S1": {"Vzz_1e21_V_per_m2": -14.4, "asymmetry": 0.58, "Vzz_axis": "at 87° to its shortest bond (to Sn)", "isotope": "33S", "quadrupole_coupling_size_MHz": 24.1, "highest_NQR_line_MHz": 12.7}, "S2": {"Vzz_1e21_V_per_m2": -7.39, "asymmetry": 0.29, "Vzz_axis": "towards a neighbouring Ca", "isotope": "33S", "quadrupole_coupling_size_MHz": 12.4, "highest_NQR_line_MHz": 6.29}, "S3": {"Vzz_1e21_V_per_m2": 7.17, "asymmetry": 0.11, "Vzz_axis": "towards a neighbouring Sn", "isotope": "33S", "quadrupole_coupling_size_MHz": 12.0, "highest_NQR_line_MHz": 6.03}, "S4": {"Vzz_1e21_V_per_m2": 14.2, "asymmetry": 0.25, "Vzz_axis": "towards a neighbouring Sn", "isotope": "33S", "quadrupole_coupling_size_MHz": 23.8, "highest_NQR_line_MHz": 12.0}, "S5": {"Vzz_1e21_V_per_m2": 14.9, "asymmetry": 0.02, "Vzz_axis": "towards a neighbouring Sn", "isotope": "33S", "quadrupole_coupling_size_MHz": 25.0, "highest_NQR_line_MHz": 12.5}}}, "ground_state": {"method": "r²SCAN+rVV10", "program": "dft", "energy_above_hull_meV_per_atom": 108, "magnetic_order": "none"}, "notes_on_the_results": {"notes": ["By Löwdin's projections, S1's p orbital along the axis of Vzz holds 1.79 electrons, and the two across it 1.42 each on average; S4's p orbital along the axis of Vzz holds 1.33 electrons, and the two across it 1.71 each on average; S5's p orbital along the axis of Vzz holds 1.33 electrons, and the two across it 1.72 each on average. These counts move charge from anions to cations, so they compare only between sites with like neighbours, and to about 0.03 electron. In our tests such counts followed large changes of a gradient, but not always those of about 10%.", "Where the asymmetry is near 1, Vzz's sign and axis say little."]}, "run_times": {"this_property": ["r²SCAN+rVV10 single point with electric field gradients (18 atoms, 80 k-points): 19 s on 16 vCPUs (AMD EPYC).", "r²SCAN+rVV10 single point (18 atoms, 80 k-points): 20 s on 16 vCPUs (AMD EPYC).", "Together these used 10 vCPU-minutes."]}}